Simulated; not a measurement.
{"formula": "Bi5In2O12", "space_group": "C2/m", "property": "relaxed structure and formation energy", "method": {"name": "r²SCAN", "program": "dft", "known_error": "On oxides and halides in our tests, it missed measured formation enthalpies by 0.07 eV per atom and volumes by 1% on average. Its competing phases and elements may have used any of our builds. Put on one zero, their energies agreed within 0.13 meV per atom in nine of ten, but about one magnetic run in fifty ended in another state."}, "notes": ["A learned potential took the relaxation's first steps, and DFT finished it. No distortion of lower symmetry was looked for, except any that an order of spins or orbitals brings, so the crystal may be unstable against one.", "The values with spin–orbit coupling rest on a further run, with no atom moved and the spins started along c. All the others leave it out. In our tests on four compounds of Pb, formation energies lay 0.12 eV per atom below measured enthalpies on average without the coupling, and 0.03 below with it.", "The hull is built from a list of measured and predicted phases of these elements, in the same method. Most of those were relaxed by a learned potential and then loosely by DFT, which in a few left the potential's cell as it was.", "Without spin–orbit coupling, which lowers free atoms of Tl, Pb, Bi and Po, the cohesive energy is too high.", "The states at the Fermi level are averaged over about 0.1 eV.", "A label such as Bi1 counts that element's sites, in the structure's order.", "The formation energy is relative to rhombohedral Bi, tetragonal In and O₂ molecules.", "Our list of phases has no other structure of this formula, so none was compared.", "Without a U, r²SCAN can turn an insulating oxide or halide with moments into a metal.", "r²SCAN can give a metal moments that are too large, or that the real one lacks, and can choose the wrong order."], "caution": "Some of these results are doubtful; see the notes after them.", "values": {"formation_energy_eV_per_atom": -1.272, "energy_above_hull_meV_per_atom": 85, "cohesive_energy_eV_per_atom": 3.92, "band_gap_eV": 0.0, "states_at_fermi_level_per_eV_per_atom": 0.22, "unenhanced_sommerfeld_coefficient_mJ_per_K2_per_mol_of_atoms": 0.51, "density_g_per_cm3": 8.86, "volume_Å3_per_atom": 14.47, "magnetic_order": "ferromagnetic", "kind_of_order_is_decided_in_this_method": false, "net_moment_μB_per_formula_unit": 0.96, "formation_energy_with_spin_orbit_eV_per_atom": -1.145, "band_gap_with_spin_orbit_eV": 0.0, "states_at_fermi_level_with_spin_orbit_per_eV_per_atom": 0.21, "dimensions_of_bonding": 3, "is_polar": false, "nearest_neighbours_Å": {"In–O": 2.13, "Bi–O": 2.15}, "neighbours": {"Bi1": "6 O (4 at 2.15 and 2 at 2.16 Å) [BiO₆ octahedron, angles 80 to 100°]", "Bi2": "7 O (5 at 2.25 to 2.45 and 2 at 2.84 Å)", "Bi3": "7 O at 2.26 to 2.46 Å", "In": "6 O (2 at 2.13, 2 at 2.14 and 2 at 2.22 Å) [InO₆ octahedron, angles 81 to 101°]", "O1": "2 In at 2.13 Å and 1 Bi at 2.16 Å", "O2": "2 In at 2.22 Å and 2 Bi at 2.25 and 2.38 Å", "O3": "4 Bi (1 at 2.15, 2 at 2.44 to 2.46 and 1 at 2.84 Å)", "O4": "1 In at 2.14 Å and 3 Bi (1 at 2.26, 1 at 2.28 and 1 at 2.45 Å)"}, "shortest_distances_of_other_pairs_Å": {"In–In": 3.13, "Bi–In": 3.32, "Bi–Bi": 3.49}, "lowest_mixture_of_other_formulas": [{"formula": "Bi3InO7", "space_group": "Ima2", "share_of_atoms": 0.579, "formation_energy_eV_per_atom": -1.325, "structure_is_from": "our own calculations"}, {"formula": "Bi4O7", "space_group": "P-1", "share_of_atoms": 0.289, "formation_energy_eV_per_atom": -1.197, "structure_is_from": "the Materials Project"}, {"formula": "In2O3", "space_group": "Ia-3", "share_of_atoms": 0.132, "formation_energy_eV_per_atom": -1.851, "structure_is_from": "the Materials Project"}], "energy_above_that_mixture_meV_per_atom": 85}, "structure": {"cell": {"a": 12.326, "b": 6.49, "c": 7.149, "beta": 105.92}, "sites": [["Bi", "2a", 0, 0, 0], ["Bi", "4i", 0.3063, 0, 0.6473], ["Bi", "4i", 0.309, 0, 0.1374], ["In", "4h", 0, 0.2412, 0.5], ["O", "4i", 0.0208, 0, 0.3101], ["O", "4i", 0.4944, 0, 0.6993], ["O", "8j", 0.1376, 0.2136, 0.0408], ["O", "8j", 0.1776, 0.2946, 0.6026]], "relaxed_in": "r²SCAN", "before_relaxation": {"source": "a calculated one from the Alexandria database", "space_group": "C2/m", "cell": {"a": 12.545, "b": 6.473, "c": 7.302, "beta": 106.25}, "sites": [["Bi", "2a", 0, 0, 0], ["Bi", "4i", 0.3071, 0, 0.6487], ["Bi", "4i", 0.3089, 0, 0.1392], ["In", "4h", 0, 0.2417, 0.5], ["O", "4i", 0.0206, 0, 0.3096], ["O", "4i", 0.4964, 0, 0.6998], ["O", "8j", 0.1398, 0.2187, 0.0435], ["O", "8j", 0.1781, 0.2897, 0.6029]]}}, "notes_on_the_results": {"notes": ["Through its 6 O, Bi1 shares edges with 2 Bi, and corners with 8 Bi (Bi–O–Bi 123 to 137°) and 4 In. Through its 7 O, Bi2 shares edges with 6 Bi and 2 In, and corners with 3 Bi and 2 In. Through its 7 O, Bi3 shares edges with 7 Bi and 2 In, and corners with 3 Bi. Through its 6 O, In shares edges with 4 Bi and 2 In, and corners with 4 Bi.", "The magnetic order is undecided, since the lowest states are too close to rank with confidence.", "It has no gap, as the valence and conduction bands overlap, by at least 0.35 eV.", "With spin–orbit coupling it has no gap, as the valence and conduction bands, of both spins together, overlap by at least 0.36 eV. Without it there is none, as they overlap by at least 0.35 eV. The two overlaps come from different k-points, so a change in them needn't all be the coupling's.", "By the formula's charges, its Bi has a partly filled s shell, so in the real crystal those ions may split into two valences, and have no moments. In our tests the lowest forms of BaBiO₃, SrBiO₃ and BiO₂ had two Bi sites and no moments."]}, "run_times": {"relaxation_and_ground_state": ["The learned potential PET-MAD, first guess at the structure, which DFT may not use (19 atoms): 13 s on 4 vCPUs (AMD EPYC).", "r²SCAN single point, 10 runs: from 7 s (19 atoms, 72 k-points, light settings) to 2.1 min (38 atoms, 36 k-points, spin-polarised, light settings) on 4 vCPUs, summing to 8.9 min.", "r²SCAN single point, 13 runs: from 5 s (19 atoms, 72 k-points, spin-polarised, light settings) to 32 s (38 atoms, 180 k-points, spin-polarised) on 16 vCPUs (AMD EPYC), summing to 3.2 min.", "r²SCAN single point (38 atoms, 50 k-points, spin-polarised, light settings): 3 s on one H100 GPU.", "r²SCAN relaxation, 2 runs (19 atoms, 7 steps): 5 s (360 k-points) and 5 s (144 k-points, spin-polarised) on one H100 GPU.", "r²SCAN single point with band energies, 5 runs (19 atoms, 360 k-points, spin-polarised): from 25 s (bands at 59 k-points) to 68 s (bands at 11 k-points) on 16 vCPUs (AMD EPYC), summing to 3.1 min.", "r²SCAN single point with density of states (19 atoms, 72 k-points, 576-point k-mesh for the density of states, spin-polarised): 15 s on 16 vCPUs (AMD EPYC).", "r²SCAN+SOC single point with density of states (19 atoms, 72 k-points, 576-point k-mesh for the density of states): 3.9 min on 16 vCPUs (AMD EPYC).", "r²SCAN+SOC single point with band energies (19 atoms, 72 k-points, bands at 21 k-points): 7.7 min on 4 vCPUs (Intel Xeon 6975P-C).", "Together these used 3.9 vCPU-hours and 13 s of an H100."]}}